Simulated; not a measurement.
{"formula": "Sr2PtGe", "space_group": "P2_1/m", "property": "relaxed structure and formation energy", "method": {"name": "r²SCAN", "program": "our DFT code", "known_error": "On alloys and other crystals with few anions or none in our tests, it missed measured formation enthalpies by 0.05 eV per atom and volumes by 1.5% on average. Its competing phases and elements may have used one too. Put on one zero, their energies agreed within 0.13 meV per atom in nine of ten, but about one magnetic run in fifty ended in another state."}, "notes": ["A learned potential took the relaxation's first steps, and DFT finished it. No distortion of lower symmetry was looked for, except any that an order of spins or orbitals brings, so the crystal may be unstable against one.", "The values with spin–orbit coupling rest on a further run, with no atom moved. All the others leave it out. In our tests on six compounds, our DFT code and VASP differed by 0.01 eV per atom on average in the coupling's effect on the formation energy.", "The hull is built from a list of measured and predicted phases of these elements, in the same method. Most of those were relaxed by a learned potential and then loosely by DFT, which in a few left the potential's cell as it was.", "In our tests the cohesive energies of 22 transition metals missed by 0.4 eV per atom on average, and a compound carries its elements' errors in proportion.", "The states at the Fermi level are averaged over about 0.1 eV.", "A label such as Sr1 counts that element's sites, in the structure's order.", "The formation energy is relative to fcc Sr (ferromagnetic in r²SCAN, unlike the real metal; the moments lower it by about 8 meV per atom), fcc Pt and diamond Ge.", "Our list of phases has no other structure of this formula, so none was compared."], "structure": {"cell": {"a": 5.727, "b": 4.621, "c": 8.797, "beta": 101.54}, "sites": [["Sr", "2e", 0.2117, 0.25, 0.4303], ["Sr", "2e", 0.7238, 0.25, 0.9238], ["Pt", "2e", 0.1795, 0.25, 0.7726], ["Ge", "2e", 0.6768, 0.25, 0.2704]], "relaxed_in": "r²SCAN", "before_relaxation": {"source": "a calculated one from the Alexandria database", "space_group": "P2_1/m", "cell": {"a": 5.852, "b": 4.567, "c": 8.889, "beta": 102.73}, "sites": [["Sr", "2e", 0.2091, 0.25, 0.4275], ["Sr", "2e", 0.7226, 0.25, 0.9277], ["Pt", "2e", 0.175, 0.25, 0.774], ["Ge", "2e", 0.6692, 0.25, 0.2739]]}}, "values": {"formation_energy_eV_per_atom": -0.825, "energy_above_hull_meV_per_atom": 21, "cohesive_energy_eV_per_atom": 4.11, "band_gap_eV": 0.0, "states_at_fermi_level_per_eV_per_atom": 0.25, "unenhanced_sommerfeld_coefficient_mJ_per_K2_per_mol_of_atoms": 0.59, "density_g_per_cm3": 6.45, "volume_Å3_per_atom": 28.51, "magnetic_order": "none", "formation_energy_with_spin_orbit_eV_per_atom": -0.802, "band_gap_with_spin_orbit_eV": 0.0, "states_at_fermi_level_with_spin_orbit_per_eV_per_atom": 0.25, "dimensions_of_bonding": 3, "is_polar": false, "nearest_neighbours_Å": {"Pt–Ge": 2.51, "Sr–Pt": 3.05, "Sr–Ge": 3.1}, "neighbours": {"Sr1": "3 Pt (1 at 3.05 and 2 at 3.46 Å), 4 Ge (1 at 3.10, 1 at 3.25 and 2 at 3.47 Å) and 6 Sr (2 at 3.73, 2 at 3.95 and 2 at 4.02 Å)", "Sr2": "3 Ge (1 at 3.11 and 2 at 3.46 Å), 4 Pt (1 at 3.13, 1 at 3.16 and 2 at 3.49 Å) and 6 Sr (2 at 3.88, 2 at 3.93 and 2 at 3.95 Å)", "Pt": "2 Ge at 2.51 Å (134° apart) and 7 Sr at 3.05 to 3.49 Å", "Ge": "2 Pt at 2.51 Å (134° apart) and 7 Sr at 3.10 to 3.47 Å"}, "lowest_mixture_of_other_formulas": [{"formula": "SrPtGe", "space_group": "P2_13", "share_of_atoms": 0.45, "formation_energy_eV_per_atom": -0.996, "structure_is_from": "the Materials Project"}, {"formula": "Sr2Ge", "space_group": "Pnma", "share_of_atoms": 0.3, "formation_energy_eV_per_atom": -0.649, "structure_is_from": "the Materials Project"}, {"formula": "Sr3Pt2", "space_group": "R-3", "share_of_atoms": 0.25, "formation_energy_eV_per_atom": -0.808, "structure_is_from": "the Materials Project"}], "energy_above_that_mixture_meV_per_atom": 21}, "notes_on_the_results": {"notes": ["The relaxed crystal is itself among the listed phases, one from Alexandria.", "No moments survive from a start with parallel spins.", "It has no gap, as the valence and conduction bands overlap, by at least 0.43 eV.", "With spin–orbit coupling it has no gap, as the valence and conduction bands overlap by at least 0.32 eV. Without it there is none, as they overlap by at least 0.43 eV. The two overlaps come from different k-points, so a change in them needn't all be the coupling's."]}, "run_times": {"relaxation_and_ground_state": ["The learned potential PET-MAD, first guess at the structure, which DFT may not use (8 atoms): 18 s on 4 vCPUs (AMD EPYC).", "Our DFT code, r²SCAN single point, 3 runs (8 atoms): from 15 s (144 k-points, light settings) to 24 s (144 k-points, spin-polarised, light settings) on 4 vCPUs (AMD EPYC), summing to 61 s.", "Our DFT code, r²SCAN single point (8 atoms, 432 k-points): 13 s on 16 vCPUs (AMD EPYC).", "Our DFT code, r²SCAN relaxation, 2 runs (8 atoms, 5 steps): 11 s (168 k-points) and 22 s (432 k-points) on 16 vCPUs (AMD EPYC).", "Our DFT code, r²SCAN single point with band energies (8 atoms, 210 k-points, bands at 294 k-points): 16 s on 16 vCPUs (AMD EPYC).", "Our DFT code, r²SCAN single point with band energies, 2 runs (8 atoms, 210 k-points, bands at 25 k-points): 27 to 28 s each on 4 vCPUs (AMD EPYC).", "Our DFT code, r²SCAN single point with density of states (8 atoms, 80 k-points, 640-point k-mesh for the density of states): 9 s on 16 vCPUs (AMD EPYC).", "Our DFT code, r²SCAN+SOC single point with density of states (8 atoms, 80 k-points, 640-point k-mesh for the density of states): 38 s on 16 vCPUs (AMD EPYC).", "Our DFT code, r²SCAN+SOC single point with band energies (8 atoms, 80 k-points, bands at 16 k-points): 16 s on 16 vCPUs (AMD EPYC).", "Together these used 42 vCPU-minutes."]}}